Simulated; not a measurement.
{"material": "amorphous Ti₈₉Ta₁₁ oxide", "family": "optical oxide films and glasses", "design": {"base": "Ti", "second": "Ta", "second_percent": 11, "third": null, "third_percent": 0, "fourth": null, "fourth_percent": 0}, "nominal_atomic_percent": {"O": 67.27, "Ta": 3.6, "Ti": 29.13}, "method": "One cell of this glass, which learned potentials quenched from the melt and DFT then relaxed. One cell's values scatter about the glass's. Springs kept the hot anions from pairing. So fast a quench leaves more disorder than a real glass has, and the composition may really crystallise or unmix. VASP then calculated the cells in r²SCAN+rVV10 at one k-point, without spin. A cell counts as relaxed if no force is over 0.15 eV/Å. A learned potential proposes how the ions follow a strain or a field, and directions in which it slides are pinned. That can leave one cell's modulus a fifth too high. The moduli are Voigt's averages, an upper bound. Neighbours are counted within 1.32 times the cation's usual distance to its three nearest anions, and their means are over the cations. The mean bond length averages each kind of bond's median. The formation energy is from the elements' crystals and molecules, whose runs had their own cutoff and k-meshes, with no correction. The electrons' responses are plain r²SCAN's. The spectrum is of independent electrons on a finer mesh, with the empty bands raised by HSE06's shift. Tauc's line is fitted where α is 30,000 to 200,000 per cm, and no gap is given where it ends well below the cells' lowest transitions. The index is at 633 nm, from ε∞ in a finite field, with that spectrum's dispersion.", "check_against_measurements": {"summary": "Against measurements on dense films and bulk glasses of oxides and oxynitrides, this method's mean error, and its root-mean-square error in a change, were: density 1% low and 5% (45 cases); Young's modulus 18% low and 21% (29 cases); index 1% high and 3% (34 cases); dielectric constant κ 3% low and 37% (76 cases); Tauc gap 13% low and 23% (31 cases, and 1 with no value). Over amorphous materials of all sorts, they were 1% high and 2% for 50 bond lengths, and 1% high and 13% for 53 coordination numbers. No formation energy or thermal conductivity was compared.", "properties": {"density": {"bar": "met", "least_change_taken_as_resolved": "12%"}, "Young's modulus": {"bar": "missed, with an error in a change of 21% (23% among films), against a bar of 11% and 64% for predicting no change", "least_change_taken_as_resolved": "26%"}, "refractive index": {"bar": "missed, with an error in a change of 4.1% among films, against a bar of 3.5% and 19% for predicting no change", "least_change_taken_as_resolved": "7%"}, "dielectric constant κ": {"bar": "missed, with an error in a change of 37% (45% among films), against a bar of 15% and 90% for predicting no change", "least_change_taken_as_resolved": "57%"}, "Tauc gap": {"bar": "missed, with an error in a change of 23%, against a bar of 9% and 39% for predicting no change", "least_change_taken_as_resolved": "26%"}, "mean bond length": {"bar": "missed, with an error in a change of 2.7% among films, against a bar of 2% and 22% for predicting no change", "least_change_taken_as_resolved": "4%"}, "mean coordination number": {"bar": "missed, with an error in a change of 13% (15% among films), against a bar of 10% and 69% for predicting no change", "least_change_taken_as_resolved": "17%"}}}, "atoms_in_the_cell": {"O": 68, "Ta": 4, "Ti": 29}, "density_g_per_cm3": 4.444, "youngs_modulus_gpa": 112.327, "mean_coordination": 5.515, "mean_bond_length_angstrom": 1.933, "formation_energy_ev_per_atom": -3.25, "static_dielectric_constant": 31.082, "refractive_index": 2.366, "tauc_gap_ev": 4.104, "bulk_modulus_gpa": 91.725, "shear_modulus_gpa": 43.339, "electronic_dielectric_constant": 5.264, "hse06_gap_between_levels_at_gamma_ev": 3.987, "failures": [], "structure_from_the_learned_potential": {"cubic_cell_side_angstrom": 10.598, "positions_angstrom": {"O": [[1.598, 9.582, 0.475], [0.305, 8.483, 2.305], [1.081, 0.49, 2.457], [0.988, 0.243, 6.645], [1.958, 4.108, 3.949], [10.015, 2.413, 5.846], [4.036, 4.658, 9.222], [9.949, 3.192, 3.26], [9.102, 5.221, 5.104], [5.565, 0.346, 8.229], [7.216, 3.485, 6.15], [7.765, 2.123, 8.417], [7.704, 3.158, 1.52], [2.188, 6.675, 8.515], [7.149, 4.309, 3.77], [3.024, 6.378, 5.936], [6.575, 6.291, 5.319], [8.753, 5.531, 2.18], [0.007, 0.701, 10.332], [5.124, 6.975, 7.985], [5.502, 2.461, 10.271], [1.678, 7.226, 0.136], [6.088, 8.907, 6.161], [3.52, 10.369, 3.74], [6.591, 9.893, 3.633], [8.765, 7.731, 4.1], [4.024, 8.625, 9.649], [4.554, 7.956, 4.166], [0.283, 5.523, 0.981], [1.712, 1.676, 4.784], [3.084, 8.082, 2.132], [7.481, 0.64, 10.549], [2.39, 10.424, 8.757], [5.328, 6.353, 0.297], [4.969, 3.781, 1.638], [8.738, 10.462, 2.19], [6.223, 8.928, 0.813], [9.065, 10.222, 8.263], [0.741, 3.049, 1.344], [0.52, 2.023, 8.298], [3.914, 0.074, 0.988], [8.644, 7.854, 6.924], [7.762, 1.867, 3.937], [0.879, 6.514, 3.682], [6.998, 4.318, 9.649], [4.663, 4.455, 6.668], [4.551, 5.449, 3.944], [9.817, 10.024, 4.558], [9.397, 3.222, 10.398], [1.233, 4.237, 9.446], [3.107, 2.016, 7.186], [7.158, 8.267, 8.876], [9.836, 6.58, 8.872], [1.561, 8.839, 4.833], [0.341, 6.723, 6.169], [7.606, 0.441, 6.096], [6.344, 6.894, 2.602], [5.856, 1.229, 2.034], [9.358, 8.828, 0.07], [2.684, 2.136, 10.338], [4.984, 3.055, 4.17], [0.488, 8.823, 8.646], [3.013, 2.356, 2.384], [9.503, 4.323, 7.614], [3.044, 5.617, 2.024], [7.489, 5.761, 7.537], [3.751, 10.115, 6.215], [1.52, 4.256, 6.541]], "Ta": [[3.713, 5.834, 7.692], [1.303, 2.414, 6.592], [8.789, 3.338, 4.864], [7.772, 6.244, 3.607]], "Ti": [[7.374, 0.44, 7.85], [3.558, 4.071, 3.111], [2.697, 9.909, 2.017], [10.309, 10.03, 1.087], [1.225, 2.259, 2.989], [5.067, 9.496, 4.716], [1.554, 5.672, 5.271], [5.726, 4.532, 5.262], [6.98, 10.386, 1.522], [8.166, 0.053, 4.343], [4.511, 6.864, 2.683], [7.794, 4.018, 7.897], [5.636, 7.919, 10.004], [3.81, 0.475, 7.81], [0.784, 5.91, 9.711], [1.471, 6.688, 1.921], [6.797, 7.47, 6.95], [9.593, 4.012, 1.495], [9.43, 6.104, 6.951], [10.532, 8.325, 4.073], [0.893, 2.551, 10.144], [9.115, 8.391, 8.928], [0.35, 0.051, 8.36], [4.124, 1.889, 0.817], [2.206, 10.413, 5.16], [6.338, 2.791, 2.839], [2.206, 8.643, 9.585], [5.335, 4.507, 10.42], [7.549, 2.449, 10.379]]}}, "structure_relaxed_by_dft": {"cubic_cell_side_angstrom": 10.613, "positions_angstrom": {"O": [[1.601, 9.605, 0.458], [0.322, 8.514, 2.294], [1.077, 0.496, 2.443], [0.97, 0.246, 6.645], [1.972, 4.123, 3.972], [10.064, 2.47, 5.869], [4.024, 4.659, 9.247], [9.977, 3.191, 3.274], [9.122, 5.234, 5.115], [5.586, 0.296, 8.221], [7.225, 3.496, 6.151], [7.75, 2.134, 8.437], [7.73, 3.179, 1.534], [2.195, 6.718, 8.552], [7.175, 4.324, 3.777], [3.042, 6.426, 5.941], [6.599, 6.304, 5.313], [8.816, 5.532, 2.218], [10.603, 0.709, 10.337], [5.1, 6.967, 8.006], [5.507, 2.487, 10.289], [1.63, 7.256, 0.142], [6.083, 8.888, 6.151], [3.487, 10.353, 3.74], [6.592, 9.936, 3.632], [8.785, 7.781, 4.122], [4.021, 8.653, 9.664], [4.61, 7.977, 4.057], [0.3, 5.521, 0.984], [1.717, 1.666, 4.78], [3.08, 8.078, 2.102], [7.496, 0.665, 10.601], [2.371, 10.402, 8.743], [5.243, 6.379, 0.383], [4.99, 3.786, 1.646], [8.744, 10.47, 2.199], [6.198, 8.947, 0.816], [9.047, 10.235, 8.29], [0.739, 3.044, 1.338], [0.57, 2.016, 8.303], [3.934, 0.073, 0.997], [8.646, 7.852, 6.953], [7.777, 1.877, 3.94], [0.886, 6.545, 3.703], [6.998, 4.35, 9.681], [4.685, 4.489, 6.671], [4.594, 5.474, 3.885], [9.87, 10.082, 4.535], [9.402, 3.227, 10.408], [1.219, 4.248, 9.453], [3.135, 1.95, 7.173], [7.148, 8.228, 8.918], [9.812, 6.587, 8.924], [1.536, 8.811, 4.885], [0.375, 6.644, 6.273], [7.642, 0.444, 6.085], [6.412, 6.909, 2.591], [5.869, 1.248, 2.04], [9.333, 8.855, 0.089], [2.685, 2.136, 10.358], [4.994, 3.086, 4.165], [0.45, 8.838, 8.667], [3.018, 2.378, 2.378], [9.5, 4.333, 7.649], [3.031, 5.609, 2.006], [7.463, 5.753, 7.538], [3.731, 10.061, 6.219], [1.663, 4.261, 6.595]], "Ta": [[3.69, 5.819, 7.702], [1.337, 2.424, 6.583], [8.795, 3.349, 4.878], [7.808, 6.268, 3.628]], "Ti": [[7.384, 0.456, 7.839], [3.557, 4.088, 3.103], [2.689, 9.91, 1.988], [10.328, 10.055, 1.071], [1.217, 2.257, 2.985], [5.066, 9.491, 4.694], [1.583, 5.686, 5.284], [5.739, 4.567, 5.251], [6.987, 10.403, 1.539], [8.194, 0.054, 4.333], [4.556, 6.85, 2.573], [7.786, 4.025, 7.915], [5.616, 7.922, 10.048], [3.818, 0.406, 7.807], [0.76, 5.922, 9.744], [1.479, 6.707, 1.931], [6.785, 7.481, 6.992], [9.615, 4.014, 1.514], [9.43, 6.109, 6.979], [10.544, 8.369, 4.051], [0.906, 2.563, 10.14], [9.105, 8.396, 8.971], [0.329, 0.054, 8.355], [4.132, 1.885, 0.82], [2.191, 10.397, 5.168], [6.351, 2.808, 2.851], [2.193, 8.627, 9.569], [5.33, 4.501, 10.439], [7.584, 2.47, 10.412]]}}, "run_times": ["melt and quench on the learned potential PET-MAD-S 1.6, 5 runs (101 atoms): 3,330 to 7,803 s each on 4 vCPUs (AMD EPYC, Intel Xeon).", "r²SCAN+rVV10 relaxation in VASP, 6 runs (97 to 101 atoms): 778 to 4,799 s each on 16 vCPUs (AMD EPYC, Intel Xeon).", "r²SCAN response to a field in VASP, 4 runs (97 to 101 atoms): 1,308 to 1,742 s each on 16 vCPUs (AMD EPYC, Intel Xeon).", "r²SCAN+rVV10 force constants in VASP, 4 runs (97 to 101 atoms): 912 to 1,273 s each on 16 vCPUs (AMD EPYC, Intel Xeon).", "r²SCAN+rVV10 elastic constants in VASP, 6 runs (97 to 101 atoms): 1,169 to 4,273 s each on 16 vCPUs (AMD EPYC, Intel Xeon).", "HSE06 levels in VASP, 4 runs (97 to 101 atoms): 273 to 363 s each on 16 vCPUs (AMD EPYC).", "r²SCAN optical spectrum in VASP, 4 runs (97 to 101 atoms): 526 to 764 s each on 16 vCPUs (AMD EPYC, Intel Xeon).", "melt and quench on the learned potential PET-MAD-S 1.6 (with VASP's single points, to correct its pressure) (97 atoms): 4,240 s on 4 vCPUs (Intel Xeon)."]}